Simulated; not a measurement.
{"formula": "C5H12CuIN2S", "space_group": "P-1", "property": "band gap", "method": {"name": "HSE06, without phonons or spin–orbit coupling, but for the values that name the coupling", "program": "dft"}, "notes": ["The change that spin–orbit coupling makes to the gap is from HSE06 made self-consistent with it.", "Coordinates of k are in the reciprocal axes of the conventional cell.", "The remaining notes are on the crystal's structure and ground state.", "r²SCAN binds monovalent Cu in halides too weakly against divalent Cu and the metal, by 0.3 to 0.5 eV for each Cu atom in our tests against measurement. So it makes the real CuCl, CuBr and CuI unstable, and halides with less Cu too stable."], "structure": {"cell": {"a": 5.83, "b": 7.523, "c": 11.265, "alpha": 103.65, "beta": 94.93, "gamma": 89.76}, "sites": [["N", "2i", 0.0206, 0.3124, 0.1802], ["N", "2i", 0.1046, 0.2019, 0.5711], ["H", "2i", 0.0109, 0.969, 0.8256], ["H", "2i", 0.029, 0.4075, 0.8147], ["H", "2i", 0.0589, 0.2531, -0.0095], ["H", "2i", 0.0612, 0.3789, 0.3736], ["H", "2i", 0.2312, 0.8299, 0.7531], ["H", "2i", 0.231, 0.88, 0.9164], ["H", "2i", 0.2406, 0.5105, 0.7468], ["H", "2i", 0.241, 0.5622, 0.9103], ["H", "2i", 0.272, 0.4065, 0.0848], ["H", "2i", 0.2804, 0.1671, 0.0811], ["H", "2i", 0.2793, 0.4701, 0.3017], ["H", "2i", 0.2734, 0.2305, 0.3], ["Cu", "2i", 0.4057, 0.1073, 0.5977], ["C", "2i", 0.088, 0.7919, 0.467], ["C", "2i", 0.1243, 0.8547, 0.8297], ["C", "2i", 0.1343, 0.5299, 0.8235], ["C", "2i", 0.1696, 0.2825, 0.076], ["C", "2i", 0.1705, 0.3512, 0.298], ["S", "2i", 0.3566, 0.7818, 0.5235], ["I", "2i", 0.4166, 0.8146, 0.1743]], "relaxed_in": "r²SCAN+rVV10", "starting_structure": "a measured one from the Crystallography Open Database"}, "values": {"band_gap_eV": 4.27, "gap_type": "indirect", "valence_top_at": "zone-boundary point k = (0.5, 0, 0)", "conduction_bottom_at": "Γ", "least_direct_gap_eV": 4.45, "least_direct_gap_at": "zone-boundary point k = (0.5, 0, −0.5)", "band_gap_with_spin_orbit_eV": 4.25, "least_direct_gap_with_spin_orbit_eV": 4.43}, "ground_state": {"method": "r²SCAN+rVV10", "program": "dft", "energy_above_hull_meV_per_atom": 159, "band_gap_eV": 3.14, "band_gap_with_spin_orbit_eV": 3.13, "magnetic_order": "none"}, "notes_on_the_results": {"notes": ["The remaining notes are on the crystal's structure and ground state.", "Its volume ends 7% smaller than in the measured structure from which it began. The calculation leaves out thermal and zero-point expansion."], "on_the_method": {"known_error": "In our tests on crystals other than halides to which it gave 4 to 6 eV, HSE06 missed 14 measured band gaps by 0.4 eV on average, nearly always too narrow, and 28 edges of absorption by as much, either way."}}, "run_times": {"this_property": ["HSE06 single point with band energies, 2 runs (44 atoms): 1.9 min (12 k-points, bands at 2 k-points) and 2.8 min (18 k-points, bands at 3 k-points) on 16 vCPUs (AMD EPYC).", "HSE06+SOC single point with band energies (44 atoms, 12 k-points, bands at 2 k-points): 18 min on 32 vCPUs (AMD EPYC).", "Together these used 11 vCPU-hours."]}}